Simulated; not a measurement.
{"formula": "V2FePt3", "space_group": "Cmmm", "property": "altermagnetism and spin splitting", "method": {"name": "r²SCAN", "program": "dft", "known_error": "Its classing of a given order agreed with a second analysis for all 137 antiferromagnets in our tests, so it is as sure as the calculated order and structure."}, "notes": ["In the calculated order, spins are opposed in all of the Fe–V pairs at 2.71 Å and in all of the V–V pairs at 2.75 Å. The real crystal's pattern can be another.", "The values leave out spin–orbit coupling.", "The remaining notes are on the crystal's structure and ground state.", "r²SCAN puts the magnetic metals Cr, Fe and Co too low in energy beside many of their compounds, so one that has been made can seem unstable, most of all where that element is among its competing phases.", "r²SCAN can give a metal moments that are too large, or that the real one lacks, and can choose the wrong order.", "r²SCAN's large moments on V made several metals' volumes over 5% too large in our tests."], "values": {"is_altermagnet": false, "largest_spin_moment_within_a_sphere_μB": 3.15}, "structure": {"cell": {"a": 3.859, "b": 11.538, "c": 3.834}, "sites": [["V", "4i", 0, 0.3348, 0], ["Fe", "2a", 0, 0, 0], ["Pt", "2c", 0.5, 0, 0.5], ["Pt", "4j", 0, 0.1657, 0.5]], "relaxed_in": "r²SCAN", "starting_structure": "a calculated one from the Alexandria database"}, "ground_state": {"method": "r²SCAN", "program": "dft", "energy_above_hull_meV_per_atom": 29, "magnetic_order": "antiferromagnetic"}, "notes_on_the_results": {"notes": ["It isn't an altermagnet, since a translation takes one spin's atoms to the other's, which makes the two spins' bands the same at every k-point. None of the orders that were searched is one."]}}